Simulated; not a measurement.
{"formula": "HgSnTeO6", "space_group": "P-31c", "property": "band gap", "method": {"name": "HSE06, without phonons or spin–orbit coupling, but for the values that name the coupling", "program": "dft", "known_error": "In our tests on 31 oxides and halides of Zn, Cd, Ga, In, Ge, Sn or Sb, HSE06's gap was nearly always narrower than the measured one, by 0.55 eV on average."}, "notes": ["HSE06's band edges were sought on its k-mesh, at points where the ground state's bands lie at or near their edges, and where its own levels pointed to a narrower gap. So a place that symmetry doesn't fix is usually taken from those bands, and is only rough.", "The change that spin–orbit coupling makes to the gap is from HSE06 made self-consistent with it.", "Coordinates of k are in the reciprocal axes of the conventional cell."], "values": {"band_gap_eV": 2.06, "gap_type": "indirect", "valence_top_at": "near k = (0.31, 0.3, 0.32)", "conduction_bottom_at": "Γ", "least_direct_gap_eV": 2.11, "least_direct_gap_at": "Γ", "band_gap_with_spin_orbit_eV": 2.0, "least_direct_gap_with_spin_orbit_eV": 2.05}, "structure": {"cell": {"a": 5.325, "c": 9.772}, "sites": [["Hg", "2b", 0, 0, 0], ["Sn", "2c", "1/3", "2/3", 0.25], ["Te", "2d", "2/3", "1/3", 0.25], ["O", "12i", 0.0184, 0.3792, 0.6395]], "relaxed_in": "r²SCAN", "starting_structure": "a calculated one from the Alexandria database"}, "ground_state": {"method": "r²SCAN", "program": "dft", "energy_above_hull_meV_per_atom": 11, "band_gap_eV": 1.08, "band_gap_with_spin_orbit_eV": 1.02, "magnetic_order": "none"}, "run_times": {"this_property": ["HSE06 single point with band energies, 2 runs (18 atoms): 16 s (32 k-points, bands at 1 k-point) and 45 s (75 k-points, bands at 5 k-points) on 16 vCPUs (AMD EPYC).", "HSE06+SOC single point with band energies (18 atoms, 32 k-points, bands at 1 k-point): 62 s on 32 vCPUs (AMD EPYC).", "Together these used 49 vCPU-minutes."]}}